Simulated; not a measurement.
{"formula": "ZrCu5", "space_group": "F-43m", "property": "electron–phonon coupling and superconductivity", "method": {"name": "Harmonic phonons and their coupling to the electrons by linear response in r²SCAN, without spin–orbit coupling, and then the isotropic Eliashberg equations, with an assumed μ* of 0.13, the conventional value (arXiv:cond-mat/9604124), which we take at the phonons' root mean square energy", "program": "dft", "known_error": "In our tests on 39 superconductors it gave 0.3 to 5.5 times the measured transition temperature, and typically 1.3 times, on 20 its λ was typically 1.5 times the value inferred from experiment, and a few metals that hardly superconduct, or don't, got transitions of up to 12 K."}, "notes": ["The mesh of phonons stands for a supercell 12 Å wide. The electrons' smearing of 0.4 eV, with which the phonons were calculated, can hide a weak charge-density wave. For the sums over the Fermi surface, the phonons and their coupling were interpolated onto a much denser mesh.", "Our own script gets the gap at 0 K, which is Δ and not 2Δ, from the isotropic transition by Mitrović's fit, the coherence length from that gap, and the penetration depth from λ and the plasma energy, as means over directions for a crystal without defects."], "caution": "Some of these results are doubtful; see the notes after them.", "values": {"electron_phonon_coupling_lambda": 0.47, "lambda_by_the_element_that_moves": {"Zr": 0.11, "Cu": 0.35}, "three_lowest_branches_share_of_lambda_percent": 25, "most_strongly_coupled_share_of_the_zone_that_gives_half_of_lambda_percent": 45, "superconducting_temperature_K": 0.83, "superconducting_temperature_at_other_mu_star_K": {"0.10": 1.5, "0.16": 0.38}, "superconducting_temperature_anisotropic_K": 1.0, "superconducting_temperature_by_mcmillans_formula_K": 0.93, "superconducting_temperature_by_allen_and_dynes_formula_K": 0.95, "superconducting_gap_meV": 0.13, "london_penetration_depth_nm": 57, "coherence_length_nm": 440, "sommerfeld_coefficient_with_phonon_enhancement_mJ_per_K2_per_mol_of_formula_units": 12, "states_of_both_spins_at_fermi_level_per_eV_per_atom": 0.6, "plasma_energy_eV": 4.2, "root_mean_square_fermi_speed_1e6_m_per_s": 0.39, "coupling_weighted_logarithmic_mean_phonon_energy_meV": 16, "coupling_weighted_root_mean_square_phonon_energy_meV": 18, "lambda_times_mean_square_phonon_energy_meV2": 150, "phonon_energy_below_which_half_of_lambda_lies_meV": 16, "highest_phonon_energy_meV": 44}, "structure": {"cell": {"a": 6.824}, "sites": [["Zr", "4a", 0, 0, 0], ["Cu", "4c", 0.25, 0.25, 0.25], ["Cu", "16e", 0.6241, 0.6241, 0.6241]], "relaxed_in": "r²SCAN", "starting_structure": "a calculated one from the Materials Project"}, "ground_state": {"method": "r²SCAN", "program": "dft", "energy_above_hull_meV_per_atom": 1, "magnetic_order": "none"}, "notes_on_the_results": {"notes": ["The anisotropic transition temperature is from equations that let the gap vary over the Fermi surface, and follow the density of states away from the Fermi level. At a quarter of that temperature, the middle 90% of the states at the Fermi level have gaps of 0.118 to 0.182 meV, a spread of 44% of their mean. With a transition under 1 K, that spread is unsure, and isn't among the values.", "With an eighth of the points on the mesh for the Fermi surface, λ comes out within 1%, and the transition within 0.1 K. The full mesh's density of states is within 3% of the converged one. The phonons' own mesh wasn't refined. At q = (0.5, 0.5, 0.5) in the reciprocal axes of the cell that is given, where a distortion would double the primitive cell, the phonons are merely interpolated, so an instability there could be missed."]}, "run_times": {"this_property": ["r²SCAN single point, 2 runs (6 atoms): 4 s (5×5×5 k-mesh) and 9 s (10×10×10 k-mesh) on 4 vCPUs (AMD EPYC).", "r²SCAN relaxation (6 atoms, 8×8×8 k-mesh, 2 steps): 6 s on 4 vCPUs (AMD EPYC).", "r²SCAN DFPT electron–phonon coupling with its ground state, Boltzmann resistivity and Eliashberg equations (6 atoms, 432 k-points, 16-point q-mesh, 8,192-point fine k- and q-mesh): 35 min on 16 vCPUs (Intel Xeon).", "Together these used 9.3 vCPU-hours."]}}